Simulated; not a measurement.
{"formula": "KAc2NpO6(O2)", "space_group": "P2/m", "property": "effective masses", "method": {"name": "r²SCAN without spin–orbit coupling or phonons, as the bare bands' conductivity masses, averaged over each edge's carriers at 300 K", "program": "The DFT code and BoltzTraP2 26.3.1"}, "notes": ["A carrier's mass is the harmonic mean over directions.", "The distance to the next band is the least at one k-point, among the states within 0.1 eV of the edge.", "Values are capped at 50 mₑ. A heavier mass is only rough, and the interpolation's noise can make it far too light.", "In reality an actinide's 5f bands are much changed by spin–orbit coupling and by correlation, which are left out, so the figures for any edge that is made of them are only a rough guide.", "Coordinates of k are in the reciprocal axes of the conventional cell.", "The remaining notes are on the crystal's structure and ground state.", "Where empty 5f levels set the gap, that in r²SCAN can be far narrower than a hybrid functional's, and we haven't tested it against measurement."], "caution": "Some of these results are doubtful; see the notes after them.", "values": {"electron_mass_mₑ": 5.8, "electron_masses_by_direction_mₑ": {"along a": 1.9, "normal to the ab plane": "over 50", "along b": "over 50"}, "electron_density_of_states_mass_mₑ": 12, "effective_density_of_conduction_states_at_300_K_per_cm3": 9.8e+20, "conduction_bottom_at": "zone-boundary point k = (0.5, 0, 0)", "distance_to_the_next_conduction_band_eV": 0.65, "hole_mass_mₑ": 8.3, "hole_masses_by_direction_mₑ": {"at 3° from [101]": 3.4, "at 18° from [10−1]": 19, "along b": "over 50"}, "hole_density_of_states_mass_mₑ": 8.8, "effective_density_of_valence_states_at_300_K_per_cm3": 6.6e+20, "valence_top_at": "zone-boundary point k = (0.5, 0, 0)", "distance_to_the_next_valence_band_eV": 0.37}, "structure": {"cell": {"a": 4.247, "b": 8.719, "c": 5.517, "beta": 97.31}, "sites": [["K", "1a", 0, 0, 0], ["Ac", "2l", 0.5, 0.2773, 0.5], ["Np", "1b", 0, 0.5, 0], ["O", "2m", 0.4712, 0, 0.6324], ["O", "2n", 0.4239, 0.5, 0.2162], ["O", "4o", 0.0511, 0.3186, 0.7717]], "relaxed_in": "r²SCAN", "starting_structure": "a calculated one from the Alexandria database"}, "ground_state": {"method": "r²SCAN", "program": "dft", "energy_above_hull_meV_per_atom": 92, "magnetic_order": "none"}, "notes_on_the_results": {"notes": ["Electrons, whose edge lies at the zone-boundary point k = (0.5, 0, 0): 1.95 mₑ along a, 270 normal to the ab plane and 5900 along b, with a harmonic mean of 5.81. Their density-of-states mass, with all bands and valleys, is 11.5 mₑ. At the edge's own wavevector, the next band lies 0.83 eV higher. Among the states within 0.1 eV of the edge, that vertical distance falls to about 0.65 eV.", "Holes, whose edge lies at the zone-boundary point k = (0.5, 0, 0): 3.35 mₑ at 3° from [101], 18.9 at 18° from [10−1] and 91 along b, with a harmonic mean of 8.29. Their density-of-states mass, with all bands and valleys, is 8.82 mₑ. At the edge's own wavevector, the next band lies 0.58 eV lower. Among the states within 0.1 eV of the edge, that vertical distance falls to about 0.37 eV.", "The gap of these bands, 0.85 eV, is well under HSE06's with spin–orbit coupling, 2.25, so their edges may be other states than the real ones, or have other shapes."], "on_the_method": {"known_error": "We have no test on bands as narrow as its electrons' and holes', whose masses depend strongly on the functional, and whose real carriers often hop as small polarons."}}, "run_times": {"this_property": ["r²SCAN single point with band energies, 4 runs (12 atoms, 120 k-points): from 17 s (bands at 90 k-points) to 33 s (bands at 320 k-points) on 16 vCPUs (Intel Xeon), summing to 99 s.", "BoltzTraP2, band interpolation and Boltzmann transport (12 atoms, 4 bands, 344 irreducible k-points): 3 s on 4 vCPUs (AMD EPYC).", "Together these used 27 vCPU-minutes."]}}